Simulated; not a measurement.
{"formula": "C15H17N3O2S", "space_group": "P-1", "property": "effective masses", "method": {"name": "r²SCAN+rVV10 without spin–orbit coupling or phonons, as the bare bands' conductivity masses, averaged over each edge's carriers at 300 K", "program": "The DFT code and BoltzTraP2 26.3.1"}, "notes": ["A carrier's mass is the harmonic mean over directions.", "The distance to the next band is the least at one k-point, among the states within 0.1 eV of the edge.", "A density-of-states mass gives the effective density of states at 300 K, and can lie under the conductivity mass where a band isn't parabolic.", "Values are capped at 50 mₑ. A heavier mass is only rough, and the interpolation's noise can make it far too light.", "Coordinates of k are in the reciprocal axes of the conventional cell."], "caution": "Some of these results are doubtful; see the notes after them.", "structure": {"cell": {"a": 6.899, "b": 8.225, "c": 12.594, "alpha": 88.08, "beta": 76.25, "gamma": 86.63}, "sites": [["C", "2i", 0.1419, 0.3889, 0.384], ["C", "2i", 0.1444, 0.0521, 0.7663], ["C", "2i", 0.1536, 0.7834, 0.9496], ["C", "2i", 0.1643, 0.2741, 0.4625], ["C", "2i", 0.1874, 0.3437, 0.2751], ["C", "2i", 0.2115, 0.8778, 0.7461], ["C", "2i", 0.2197, 0.761, 0.8289], ["C", "2i", 0.2309, 0.1127, 0.4342], ["C", "2i", 0.2549, 0.1854, 0.2449], ["C", "2i", 0.2771, 0.0694, 0.3237], ["C", "2i", 0.2849, 0.7992, 0.645], ["C", "2i", 0.3023, 0.6152, 0.7784], ["C", "2i", 0.3054, 0.8517, 0.534], ["C", "2i", 0.3137, 0.8518, -0.0012], ["C", "2i", 0.3457, 0.4572, 0.8302], ["H", "2i", 0.0132, 0.0897, 0.735], ["H", "2i", 0.018, 0.864, 0.9672], ["H", "2i", 0.0958, 0.5136, 0.4051], ["H", "2i", 0.1028, 0.0752, 0.8537], ["H", "2i", 0.1111, 0.6666, 0.9897], ["H", "2i", 0.1328, 0.3074, 0.5478], ["H", "2i", 0.2034, 0.0707, 0.5934], ["H", "2i", 0.2098, 0.3896, 0.8569], ["H", "2i", 0.2636, 0.1342, 0.7304], ["H", "2i", 0.2602, 0.8648, 0.0871], ["H", "2i", 0.288, 0.1537, 0.1596], ["H", "2i", 0.3297, 0.9463, 0.3011], ["H", "2i", 0.3571, 0.9707, 0.9621], ["H", "2i", 0.4003, 0.4768, 0.903], ["H", "2i", 0.401, 0.5589, 0.6105], ["H", "2i", 0.4475, 0.7698, 0.9842], ["H", "2i", 0.4564, 0.3812, 0.7741], ["O", "2i", 0.0961, 0.6016, 0.2217], ["O", "2i", 0.2164, 0.4247, 0.0958], ["N", "2i", 0.1649, 0.4639, 0.1925], ["N", "2i", 0.2442, 0.011, 0.5221], ["N", "2i", 0.3383, 0.6405, 0.6693], ["S", "2i", 0.3971, 0.7259, 0.4291]], "relaxed_in": "r²SCAN+rVV10", "starting_structure": "a measured one from the Crystallography Open Database"}, "values": {"electron_mass_mₑ": 1.9, "electron_masses_by_direction_mₑ": {"at 20° from the normal to the ac plane": 1.1, "at 6° from the normal to the bc plane": 2.8, "at 19° from c": 3.5}, "electron_density_of_states_mass_mₑ": 1.9, "effective_density_of_conduction_states_at_300_K_per_cm3": 6.4e+19, "conduction_bottom_at": "zone-boundary point k = (0, 0, 0.5)", "distance_to_the_next_conduction_band_eV": 0.27, "hole_mass_mₑ": 13, "hole_masses_by_direction_mₑ": {"at 11° from [11−1]": 5.9, "at 13° from [1−1−1]": 22, "at 17° from a": "over 50"}, "hole_density_of_states_mass_mₑ": 8.1, "effective_density_of_valence_states_at_300_K_per_cm3": 5.8e+20, "valence_top_at": "zone-boundary point k = (0.5, 0.5, 0)", "distance_to_the_next_valence_band_eV": 0.14}, "ground_state": {"method": "r²SCAN+rVV10", "program": "dft", "energy_above_hull_meV_per_atom": 244, "magnetic_order": "none"}, "notes_on_the_results": {"notes": ["Holes, whose edge lies at the zone-boundary point k = (0.5, 0.5, 0): 5.94 mₑ at 11° from [11−1], 22.4 at 13° from [1−1−1] and 59 at 17° from a, with a harmonic mean of 13.0. Their density-of-states mass, with all bands and valleys, is 8.13 mₑ. At the edge's own wavevector, the next band lies 0.23 eV lower. Among the states within 0.1 eV of the edge, that vertical distance falls to about 0.14 eV.", "The remaining notes are on the crystal's structure and ground state.", "In our tests on crystals of molecules, so narrow a gap in r²SCAN+rVV10 was typically 25 to 40% narrower than HSE06's, which may itself be too narrow."], "on_the_method": {"known_error": "We have no test on crystals of molecules or on bands as narrow as its holes', whose masses depend strongly on the functional, and whose real carriers often hop as small polarons."}}, "run_times": {"this_property": ["r²SCAN+rVV10 single point with band energies, 5 runs (76 atoms, 18 k-points): from 14 s (bands at 46 k-points) to 1.8 min (bands at 320 k-points) on 16 vCPUs, summing to 4.2 min.", "BoltzTraP2, band interpolation and Boltzmann transport (76 atoms, 5 bands, 472 irreducible k-points): 5 s on 4 vCPUs (AMD EPYC).", "Together these used 68 vCPU-minutes."]}}